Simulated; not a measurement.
{"step": "Si–H–Si → Si–Si + H on a nearby anion, in a cell of charge +1", "site": "a vacancy of O", "place": "0.9 Å into the amorphous SiO₂ from interface 1, the Si face, (0001), of 4H-SiC under SiO₂", "stack": "SiO₂ on the polar faces of 4H-SiC", "series": ["the reactions of one O vacancy (at O253, a vacancy of O) in a stack of SiO₂ on the polar faces of 4H-SiC, by the reagent", "the step Si–H–Si → Si–Si + H on a nearby anion, in a cell of charge +1, at the O vacancy of amorphous SiO₂ in a stack of SiO₂ on the polar faces of 4H-SiC, by its depth at interface 1, the Si face, (0001), of 4H-SiC under SiO₂"], "model": "The clean cell has 282 atoms and is 11.1 × 11.1 Å in the plane. It repeats 15 Å of 4H-SiC and 11 Å of amorphous SiO₂, with no vacuum. In the plane the 4H-SiC has r²SCAN's lattice constant (a = 3.078 Å). The film is one small, fully bonded network of about 2.2 g/cm³, which stands in for the glass. Interface 1 has 11 Si–O bonds to the film, with one C adatom on three Si. Interface 2 has eight C–Si and three C–O bonds to the film. The cell is one of 48 networks that were annealed by switching bonds under a model of springs, with eight H atoms on chosen sorts of site. The learned potential PET-MAD relaxed the lowest, and r²SCAN chose among eight for a low energy, a clean gap, a small field in the channel and a usual density. The cell was aged until 47 anneals and pushes with PET-MAD proposed nothing that r²SCAN put 0.01 eV lower. r²SCAN then relaxed its atoms and its period. A real interface has many local structures, and this is only one.", "method": "Plane-wave PAW DFT in our DFT code, with waves that fade out about a cutoff of 510 eV and end at 561, the one k-point (¼, ¼, ¼) and 0.01 eV of Gaussian smearing. A model of springs sketched routes for this step, with its possible partners and the sides from which they meet. A learned potential followed those, and proposed 4 routes. The meta-GGA r²SCAN took a single point at each one's top, and relaxed the ends of each, with all atoms free in a fixed lattice. It ran a climbing-image nudged elastic band of five inner images on 2 of them, and the one with about the lowest top is given, with a preference for the named bonds and for low ends. That path dipped under an end, so it was run again from the dip. The screened hybrid HSE06 then relaxed that route's ends and band again. The values in the double range-separated hybrid HISS are single points on HSE06's structures. A charge's periodic images are removed by this study's own solution of Komsa and Pasquarello's model for layered dielectrics. A band edge is the bulk's in the same functional, lined up by the potential in its layer. Every functional's start, top and end were solved with a search for lower electronic states. This is one step at one site of one model, and another mechanism can be lower. The energies have no vibrations, tunnelling or temperature.", "known_errors": "Against 10 measured activation energies of H₂'s reaction with dangling bonds and of the H's loss, with zero-point terms, HSE06 was 0.35 eV off on average (16% of their size). That missed our marks, but beat predicting no change between like cases. The others' mean misses were: HISS 0.36 eV (17%), r²SCAN 0.39 eV (18%). At the Si and Ge of a channel, its barriers counted from H₂ in the gas were on average 0.33 eV too low (21%), and its energies to free an H atom 0.48 eV too high (18%). Some of the measured barriers count from H₂ dissolved in the oxide, which could move that first error by 0.1 eV (6%) either way. Those are all in Si, SiGe, SiC or SiO₂, and no other material's, passivant's or step's energy was checked. In 162 cases drawn at random, a wider search from another seed found a top over 0.1 eV lower in r²SCAN for 11, by up to 1.05 eV (65% of its barrier). In 124 cases, VASP's r²SCAN barrier on the same structures differed by 0.01 eV on average (0.9%).", "notes": ["In r²SCAN another route's end, with the products placed otherwise, lies 0.50 eV under this one's, so the barrier from there is that much higher."], "conventions": "The reaction energy is the end's less the start's. Each is this route's own local minimum, with the reactants or the products side by side, and their lowest form can lie well under it. Atoms keep their numbers in the clean stack, but for added ones and the site's own H, which follow those, and z runs across the layers. Each near atom is given in one periodic image, so a bond may cross the cell's edge. An IAO charge is an atom's charge in our DFT code's intrinsic atomic orbitals. This thin cell's gap is wider than the bulk's, so it can hold a carrier on atoms that it would leave in a thick layer.", "bonds_in_HSE06": {"broken": ["Si169–H283", "Si215–H283"], "formed": ["Si169–Si215", "O230–H283"]}, "barrier_eV": {"HSE06": 2.41, "HISS": 2.63, "r²SCAN": 2.41}, "reverse_barrier_eV": {"HSE06": 1.55, "HISS": 1.63, "r²SCAN": 1.45}, "reaction_energy_eV": {"HSE06": 0.87, "HISS": 1.0, "r²SCAN": 0.96}, "agreement_of_the_functionals": {"spread_of_the_barrier": "0.22 eV, or 9% of HSE06's barrier", "all_give_the_reaction_energy_one_sign": true}, "paths": {"HSE06": {"distance_along_it_angstrom": [0.0, 0.65, 1.51, 2.21, 3.0, 3.75, 4.55], "uncorrected_energy_eV": [0.0, 0.06, 0.89, 2.41, 1.49, 1.02, 0.84], "lengths_angstrom": {"Si169–Si215": [3.38, 3.39, 3.31, 3.07, 2.78, 2.67, 2.6], "Si169–H283": [1.82, 1.85, 2.17, 2.46, 2.96, 3.28, 3.38], "Si215–H283": [1.58, 1.57, 1.55, 1.84, 2.24, 2.39, 2.46], "O230–H283": [3.13, 2.86, 2.06, 1.29, 0.98, 1.0, 1.04]}}, "r²SCAN": {"distance_along_it_angstrom": [0.0, 0.77, 1.55, 2.27, 2.99, 3.81, 4.62], "uncorrected_energy_eV": [0.0, 0.09, 0.9, 2.4, 1.62, 1.11, 0.93], "lengths_angstrom": {"Si169–Si215": [3.37, 3.37, 3.29, 3.05, 2.78, 2.66, 2.59], "Si169–H283": [1.8, 1.85, 2.17, 2.49, 2.95, 3.3, 3.38], "Si215–H283": [1.58, 1.57, 1.54, 1.84, 2.23, 2.39, 2.45], "O230–H283": [3.14, 2.81, 2.08, 1.29, 0.98, 1.01, 1.06]}}}, "hydrogen's_vibrations_in_r²SCAN": {"moving_atoms_with_all_others_held": ["H283"], "harmonic_modes_per_cm": {"start": [790, 851, 1771], "top": ["1339i", 873, 1363], "end": [984, 1436, 2041]}, "zero_point_energy_to_add_eV": {"barrier": {"H": -0.073, "D": -0.052}, "reverse_barrier": {"H": -0.138, "D": -0.098}, "reaction_energy": {"H": 0.065, "D": 0.046}}}, "rates": {"about": "Estimates as (kT/h) exp(−barrier/kT), with any zero-point term above, and with no entropy or tunnelling. They are for atoms that already lie as at that end, so the supply of a reactant isn't in them. A barrier under 0.15 eV has none, nor has a path with no top between its ends, or an end that is held or that lies over a dip. The isotope ratio is from the harmonic partition functions of the modes above. An error of 0.1 eV is a factor of 18 at 125 °C, and of 6 at 400 °C.", "forward at 125 °C": {"log10_per_second": {"HSE06": -16.7, "HISS": -19.4, "r²SCAN": -16.7}, "spread_in_decades": 2.7, "rate_over_that_with_D_for_every_moving_H": 2.0}, "forward at 400 °C": {"log10_per_second": {"HSE06": -4.3, "HISS": -6.0, "r²SCAN": -4.3}, "spread_in_decades": 1.7, "rate_over_that_with_D_for_every_moving_H": 1.6}, "reverse at 125 °C": {"log10_per_second": {"HSE06": -5.0, "HISS": -6.0, "r²SCAN": -3.7}, "spread_in_decades": 2.3, "rate_over_that_with_D_for_every_moving_H": 3.2}, "reverse at 400 °C": {"log10_per_second": {"HSE06": 2.6, "HISS": 2.0, "r²SCAN": 3.3}, "spread_in_decades": 1.3, "rate_over_that_with_D_for_every_moving_H": 2.0}}, "electrons_in_HSE06": {"gap of 4H-SiC, eV": 3.13, "start": {"iao_charges": {"H283": -0.23, "Si215": 1.71, "Si169": 1.11, "O230": -0.9}, "localised orbitals over the valence edge of 4H-SiC": [{"eV": 2.59, "spin": "both", "filling": 0.0, "largest_shares": {"Si169": 0.25, "H283": 0.16, "Si215": 0.08, "C164": 0.05}}]}, "top": {"iao_charges": {"H283": 0.2, "Si215": 1.4, "Si169": 0.91, "O230": -0.78}, "localised orbitals over the valence edge of 4H-SiC": [{"eV": 2.42, "spin": "both", "filling": 0.0, "largest_shares": {"Si169": 0.31, "H283": 0.16, "C164": 0.06, "Si215": 0.06}}]}, "end": {"iao_charges": {"H283": 0.39, "Si215": 1.38, "Si169": 0.74, "O230": -0.75}}}, "ends_in_HSE06": {"start": [{"atom": "H283", "bonds_angstrom": {"Si215": 1.581, "Si169": 1.817}, "bond_angles_degrees": [168.8]}, {"atom": "Si215", "bonds_angstrom": {"H283": 1.581, "O278": 1.594, "O250": 1.603, "O232": 1.604}, "bond_angles_degrees": [102.0, 102.5, 108.3, 111.5, 114.8, 116.1]}, {"atom": "Si169", "bonds_angstrom": {"H283": 1.817, "C164": 1.842, "C162": 1.851, "C157": 1.852}, "bond_angles_degrees": [98.2, 100.2, 110.4, 113.4, 114.8, 117.2]}, {"atom": "O230", "bonds_angstrom": {"Si205": 1.624, "Si170": 1.651}, "bond_angles_degrees": [129.4]}], "end": [{"atom": "H283", "bonds_angstrom": {"O230": 1.041}}, {"atom": "Si215", "bonds_angstrom": {"O278": 1.628, "O250": 1.63, "O232": 1.717, "Si169": 2.599}, "bond_angles_degrees": [98.8, 107.5, 110.4, 111.4, 112.1, 115.5]}, {"atom": "Si169", "bonds_angstrom": {"C164": 1.92, "C162": 1.924, "C157": 1.928, "Si215": 2.599}, "bond_angles_degrees": [105.3, 105.7, 107.2, 109.4, 113.2, 115.9]}, {"atom": "O230", "bonds_angstrom": {"H283": 1.041, "Si205": 1.724, "Si170": 1.793}, "bond_angles_degrees": [108.2, 118.5, 128.6]}]}, "near_atoms_in_HSE06_angstrom": {"start": {"H283": [0.31, -1.61, -0.11], "O230": [-0.23, 1.47, -0.14], "Si215": [0.46, -1.38, 1.44], "Si170": [-0.4, 1.28, -1.77], "O278": [1.73, -0.42, 1.53], "O232": [-0.86, -0.66, 1.99], "Si169": [0.45, -1.72, -1.92], "C157": [0.89, 0.04, -2.32], "Si205": [-0.57, 2.77, 0.79], "O238": [-2.77, -1.13, -0.14], "C154": [-2.15, 0.77, -2.27], "Si167": [-2.58, -0.99, -1.77], "O250": [0.68, -2.88, 1.97], "O248": [-1.88, 2.42, 1.66], "C162": [-1.28, -2.26, -2.29], "O224": [0.51, 3.14, 1.92], "Si199": [-1.22, 0.09, 3.4], "C158": [0.09, 2.93, -2.47], "Si200": [2.87, 0.0, 2.63], "O257": [-0.95, 4.01, -0.19], "O274": [-0.27, 1.34, 3.66], "C164": [1.72, -2.96, -2.39], "Si142": [0.88, 0.02, -4.3], "Si180": [3.44, -2.46, -1.8], "Si147": [-1.28, -2.24, -4.27], "Si177": [1.36, -4.73, -1.77], "Si149": [1.72, -2.96, -4.32]}, "top, those over 0.1 Å from the start": {"H283": [0.0, 0.0, 0.0], "O230": [-0.22, 1.26, -0.18], "Si215": [0.42, -1.26, 1.28], "Si170": [-0.4, 1.26, -1.89], "O232": [-0.83, -0.63, 2.11], "Si169": [0.44, -1.66, -1.76], "Si205": [-0.57, 2.62, 0.79], "O250": [0.63, -2.82, 1.68], "O248": [-1.89, 2.27, 1.61], "O224": [0.52, 2.98, 1.9], "Si199": [-1.26, 0.12, 3.49], "O257": [-0.92, 3.84, -0.21], "O274": [-0.36, 1.4, 3.79]}, "end, those over 0.1 Å from the start": {"H283": [-0.54, 0.7, 0.58], "O230": [-0.34, 1.51, -0.04], "Si215": [0.53, -1.47, 1.01], "O278": [1.82, -0.56, 1.38], "O232": [-0.71, -0.43, 1.58], "Si169": [0.45, -1.71, -1.58], "Si205": [-0.59, 2.95, 0.87], "O250": [0.51, -2.87, 1.84], "O248": [-1.88, 2.54, 1.72], "O224": [0.54, 3.23, 1.96], "Si199": [-1.1, 0.08, 3.14], "Si200": [2.86, -0.07, 2.55], "O274": [-0.17, 1.3, 3.54]}}, "other_routes_in_r²SCAN": ["Its top lies 0.10 eV over the given one's."], "run_times": ["r²SCAN relaxation in our DFT code (282 atoms): 48 s on 16 vCPUs (AMD EPYC).", "r²SCAN single point with a search for lower states in our DFT code, 4 runs (282 atoms): 100 to 477 s each on 16 vCPUs (AMD EPYC, Intel Xeon).", "sketches of the reaction's routes from a model of springs: 2 s on 2 vCPUs (AMD EPYC).", "searches for saddles and their ends with a learned potential, and not DFT (282 atoms): 18 s on one shared H100.", "r²SCAN single point in our DFT code, 4 runs (282 atoms): 32 to 246 s each on 16 vCPUs (AMD EPYC, Intel Xeon).", "r²SCAN relaxation of a reaction's end in our DFT code, 10 runs (282 atoms): 48 to 172 s each on 16 vCPUs (AMD EPYC, AMD EPYC 9755, Intel Xeon, Intel Xeon 6975P-C).", "r²SCAN elastic band in our DFT code, 3 runs (282 atoms): 778 to 1,187 s each on 16 vCPUs (AMD EPYC 9755, Intel Xeon).", "HSE06 relaxation in our DFT code (282 atoms): 221 s on 16 vCPUs (AMD EPYC).", "HSE06 single point with a search for lower states in our DFT code (282 atoms): 29 s on one H200.", "HSE06 relaxation of a reaction's end in our DFT code, 2 runs (282 atoms): 368 to 408 s each on 16 vCPUs (Intel Xeon).", "HSE06 elastic band in our DFT code (282 atoms): 6,864 s on 32 vCPUs (Intel Xeon).", "HSE06 single point with a search for lower states in our DFT code, 3 runs (282 atoms): 30 to 32 s each on one H100.", "HISS single point with a search for lower states in our DFT code, 3 runs (282 atoms): 45 to 47 s each on one H100.", "HISS single point with a search for lower states in our DFT code (282 atoms): 53 s on one H200.", "r²SCAN displacements of hydrogen in our DFT code, 3 runs (282 atoms): 123 to 403 s each on 16 vCPUs (AMD EPYC, Intel Xeon)."]}